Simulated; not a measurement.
{"formula": "Mn2AgAu9", "space_group": "P4/mmm", "property": "relaxed structure and formation energy", "method": {"name": "r²SCAN", "program": "dft", "known_error": "On magnetic metals in our tests, it missed measured formation enthalpies by 0.08 eV per atom and volumes by 2% on average. Its competing phases and elements may have used any of our builds. Put on one zero, their energies agreed within 0.13 meV per atom in nine of ten, but about one magnetic run in fifty ended in another state."}, "notes": ["A learned potential took the relaxation's first steps, and DFT finished it. No distortion of lower symmetry was looked for, except any that an order of spins or orbitals brings, so the crystal may be unstable against one.", "The values with spin–orbit coupling rest on a further run, with no atom moved and the spins started along c. All the others leave it out.", "The hull is built from a list of measured and predicted phases of these elements, in the same method. Most of those were relaxed by a learned potential and then loosely by DFT, which in a few left the potential's cell as it was.", "In our tests the cohesive energies of 22 transition metals missed by 0.4 eV per atom on average, and a compound carries its elements' errors in proportion.", "The states at the Fermi level are averaged over about 0.1 eV.", "A label such as Au1 counts that element's sites, in the structure's order.", "The formation energy is relative to antiferromagnetic δ-Mn (lower in r²SCAN than its usual form), fcc Ag and fcc Au.", "Our list of phases has no other structure of this formula, so none was compared.", "r²SCAN can give a metal moments that are too large, or that the real one lacks, and can choose the wrong order."], "caution": "Some of these results are doubtful; see the notes after them.", "values": {"formation_energy_eV_per_atom": -0.153, "energy_above_hull_meV_per_atom": 26, "cohesive_energy_eV_per_atom": 3.5, "band_gap_eV": 0.0, "states_at_fermi_level_per_eV_per_atom": 0.35, "unenhanced_sommerfeld_coefficient_mJ_per_K2_per_mol_of_atoms": 0.83, "density_g_per_cm3": 16.03, "volume_Å3_per_atom": 17.18, "magnetic_order": "antiferromagnetic", "kind_of_order_is_decided_in_this_method": true, "net_moment_μB_per_formula_unit": 0.0, "formation_energy_with_spin_orbit_eV_per_atom": -0.161, "band_gap_with_spin_orbit_eV": 0.0, "states_at_fermi_level_with_spin_orbit_per_eV_per_atom": 0.36, "dimensions_of_bonding": 3, "is_polar": false, "nearest_neighbours_Å": {"Mn–Au": 2.86, "Au–Au": 2.88, "Ag–Au": 2.9}, "neighbours": {"Mn": "12 Au (4 at 2.86 and 8 at 2.90 Å) [cuboctahedron]", "Ag": "12 Au (4 at 2.90 and 8 at 2.93 Å) [cuboctahedron]", "Au1": "4 Ag at 2.90 Å and 8 Au at 2.93 Å [cuboctahedron]", "Au2": "8 Au (4 at 2.88 and 4 at 2.90 Å) and 4 Mn at 2.90 Å [cuboctahedron]", "Au3": "8 Au at 2.88 Å and 4 Mn at 2.90 Å [cuboctahedron]", "Au4": "2 Mn at 2.86 Å, 8 Au (2 at 2.88, 4 at 2.90 and 2 at 2.93 Å) and 2 Ag at 2.93 Å [cuboctahedron]"}, "lowest_mixture_of_other_formulas": [{"formula": "MnAu4", "space_group": "I4/m", "share_of_atoms": 0.833, "formation_energy_eV_per_atom": -0.199, "structure_is_from": "the Materials Project"}, {"formula": "AgAu", "space_group": "P4/mmm", "share_of_atoms": 0.167, "formation_energy_eV_per_atom": -0.079, "structure_is_by_analogy": true}], "energy_above_that_mixture_meV_per_atom": 26}, "structure": {"cell": {"a": 4.102, "c": 12.254}, "sites": [["Mn", "2g", 0, 0, 0.3329], ["Ag", "1a", 0, 0, 0], ["Au", "1c", 0.5, 0.5, 0], ["Au", "2e", 0, 0.5, 0.5], ["Au", "2h", 0.5, 0.5, 0.335], ["Au", "4i", 0, 0.5, 0.1706]], "relaxed_in": "r²SCAN", "before_relaxation": {"source": "a calculated one from the Alexandria database", "space_group": "P4/mmm", "cell": {"a": 4.132, "c": 12.408}, "sites": [["Mn", "2g", 0, 0, 0.3324], ["Ag", "1a", 0, 0, 0], ["Au", "1c", 0.5, 0.5, 0], ["Au", "2e", 0, 0.5, 0.5], ["Au", "2h", 0.5, 0.5, 0.3357], ["Au", "4i", 0, 0.5, 0.1714]]}}, "notes_on_the_results": {"notes": ["In its magnetic order, a distortion strains the crystal by up to 0.4%, which is averaged out in the structure that is given."]}, "run_times": {"relaxation_and_ground_state": ["The learned potential PET-OMat, first guess at the structure, which DFT may not use (12 atoms): 11 s on 4 vCPUs (AMD EPYC).", "r²SCAN single point, 3 runs (12 atoms, spin-polarised): from 12 s (144 k-points, light settings) to 28 s (50 k-points) on 4 vCPUs, summing to 57 s.", "r²SCAN single point, 13 runs (spin-polarised): from 11 s (24 atoms, 72 k-points, light settings) to 58 s (24 atoms, 216 k-points) on 16 vCPUs, summing to 4.6 min.", "r²SCAN relaxation, 2 runs (spin-polarised): 14 s (12 atoms, 243 k-points, 4 steps) and 79 s (24 atoms, 216 k-points, 5 steps) on 16 vCPUs.", "r²SCAN single point with band energies (24 atoms, 216 k-points, bands at 105 k-points, spin-polarised): 89 s on 16 vCPUs (AMD EPYC).", "r²SCAN single point with density of states (24 atoms, 56 k-points, 448-point k-mesh for the density of states, spin-polarised): 96 s on 16 vCPUs (Intel Xeon).", "r²SCAN+SOC single point with density of states (24 atoms, 56 k-points, 448-point k-mesh for the density of states): 2.2 min on 16 vCPUs (AMD EPYC).", "Together these used 3.1 vCPU-hours."]}}